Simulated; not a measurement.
{"formula": "CoPd2", "space_group": "Immm", "property": "orbital make-up of the electronic states", "method": {"name": "r²SCAN, with Löwdin's projections of the states", "program": "our DFT code", "known_error": "In our tests on 61 crystals, our DFT code and VASP agreed within 0.05 eV on a centre and 1 point on a share nine times in ten, but another choice of orbitals often changes a share by 10 to 60% of itself, and typically moves a centre by 0.1 eV, or by 0.3 for an early metal's d and 0.7 for a metal's p."}, "notes": ["Our DFT code projects the states on free atoms' orbitals, made orthogonal by Löwdin's method, and our own script averages over energy, so counts and shares are approximate.", "A shell's centre is the mean energy of the middle 80% of its filled states, over all its element's atoms, and its marks are the means around their 10% and 90% points. Its count includes its share of the bonds, so a formally empty shell has one too.", "Energies are from the Fermi level, and states are counted down to −12 eV. A shell may have gaps between its marks, so its centre is a mean and needn't be a level. Weight in a distant band can pull a mark far out, and the centre too.", "Densities of states are of both spins, and are converged to about 5%, except beside narrow peaks and in dips. Those at the Fermi level are averaged over about 0.1 eV, so beside a steep edge they take in its tail.", "The rest of the states lies in shells that aren't named, such as most elements' outer s, or in no orbital, as between the atoms. Most metals' empty p shells aren't projected on, so their neighbours' counts and shares take in part of that weight.", "The remaining notes are on the crystal's structure and ground state.", "r²SCAN puts the magnetic metals Cr, Fe and Co too low in energy beside many of their compounds, so one that has been made can seem unstable, most of all where that element is among its competing phases.", "r²SCAN can give a metal moments that are too large, or that the real one lacks, and can choose the wrong order."], "caution": "The crystal's structure or ground state is in some doubt; see the notes after the results.", "values": {"filled_shells": {"Co 3d": {"electrons_per_atom": 7.6, "centre_eV": -2.77, "lower_mark_eV": -4.8, "upper_mark_eV": -0.7}, "Pd 4d": {"electrons_per_atom": 9.3, "centre_eV": -3.01, "lower_mark_eV": -5.1, "upper_mark_eV": -1.0}}, "states_at_the_fermi_level_per_eV_per_atom": 0.61, "mean_states_per_eV_per_atom_in_ranges_from_the_fermi_level": {"−1.5 to 0 eV": 1.39, "−0.3 to 0 eV": 0.64, "0 to 0.3 eV": 0.64, "0 to 1.5 eV": 0.77}, "shares_at_the_fermi_level_percent": {"Co 3d": 48, "Pd 4d": 35, "the rest": 17}, "states_at_the_fermi_level_per_eV_per_atom_of_its_element": {"Co 3d": 0.87, "Pd 4d": 0.32}}, "structure": {"cell": {"a": 2.7, "b": 3.754, "c": 8.209}, "sites": [["Co", "2a", 0, 0, 0], ["Pd", "4i", 0, 0, 0.3388]], "relaxed_in": "r²SCAN", "starting_structure": "a calculated one, made by putting other elements into a structure from the Materials Project or the Crystallography Open Database and relaxing it with the learned potential PET-OMat"}, "ground_state": {"method": "r²SCAN", "program": "our DFT code", "energy_above_hull_meV_per_atom": 32, "magnetic_order": "ferromagnetic"}, "notes_on_the_results": {"notes": ["Within 1.5 eV of the Fermi level the density of states, per eV and atom and averaged over about 0.1 eV, is highest (2.17) at −1.10 eV. Within 1.5 eV of the Fermi level it is lowest (0.32) at the upper end of that range.", "The remaining notes are on the crystal's structure and ground state.", "The crystal lies 32 meV per atom above another structure of this formula, one from Alexandria in space group I4/mmm."]}, "run_times": {"this_property": ["Our DFT code, r²SCAN single point with density of states (3 atoms, 14×14×14 k-mesh, 25×25×25 k-mesh for the density of states, spin-polarised): 38 s on 16 vCPUs (AMD EPYC)."]}}